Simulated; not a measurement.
{"material": "amorphous SiO₂/largely crystalline HfO₂ with an oxide layer of 50% Be and 50% Y", "family": "dipole layers between amorphous silica and largely crystalline hafnia", "design": {"dopant": "Be", "codopant": "Y", "share": 50}, "added_cations_1e14_per_cm2": {"Be": 3.63, "Y": 3.63}, "method": "Learned potentials made this structure. NEP89 quenched the two films, and PET-MAD relaxed them, and then, with every mass set to 25 u, melted the middle of the stack at 5000 K, held it at 3200 K for 4.5 ps, cooled it to 1400 K in 9 ps and then to 100 K, and relaxed it. r²SCAN at 500 eV (PAW, Γ point, dipole correction) then relaxed it for up to 12 steps, towards 0.12 eV/Å. Atoms tagged 0 stayed where the potentials put them, and those tagged 2 moved as one body. The undoped stacks' and crystalline oxides' values were calculated beforehand in the DFT code, with the same PAW files. A threshold shift is the vacuum step of a blank, which is the same stack with a layer of HfO₂, less this stack's.", "check_against_measurements": "This method missed its check: for six elements, differences between mean shifts were 0.32 V off, where 0.25 was allowed and predicting no change gives 0.44. That supports a large change's direction, and not its size. The other quantities are unchecked. No measured shift was compared for Be. Measured with Y alone, in other stacks: −0.14 V for 0.1 nm of its oxide, and −0.22 V for 0.7 nm (Zheng et al., IEEE Transactions on Electron Devices, 2022).", "limits": "There is no silicon channel, gate metal or fixed charge, and the layer was put at the interface by hand. The potentials have no explicit long-range electrostatics. PET-MAD's energies favour large dipoles more than r²SCAN's do, so it probably exaggerates differences between layers. The slab's free faces can set its gap. The melt's height is fixed by an assumed volume for each oxide, which the added thickness mostly repeats.", "note": "This is one small glass. Its step scatters from glass to glass by 0.6 to 1.2 V, depending on the layer, so only the mean of many is a prediction. A state's shares are as the DFT code divides it among the atoms, and another division would give other shares.", "zero_of_the_shifts": "The blank only adds HfO₂ to HfO₂, which should shift nothing, yet its vacuum step lies 0.26 ± 0.05 V from that of the stack with no layer, for an unknown cause. So the zero of these shifts is unsure by about that much, and those from the blank were mostly more negative than the measured ones. This layer's mean shift is negative from the blank and positive from the stack with no layer, so the calculation doesn't show which way it moves a threshold.", "threshold_shift_of_all_cells_V": {"mean": -0.148, "standard_error": 0.07, "cells": 128, "mean_from_the_stack_with_no_layer": 0.117}, "r2SCAN": {"vacuum_step_hafnia_less_silica_eV": -2.111, "slab_gap_eV": 3.704, "highest_filled_state_shares": {"Si": 0.02, "O": 0.95, "Hf": 0.01, "Be": 0.0, "Y": 0.02}, "lowest_empty_state_shares": {"Si": 0.0, "O": 0.4, "Hf": 0.6, "Be": 0.0, "Y": 0.0}, "threshold_shift_V": 0.844, "largest_force_left_eV_per_angstrom": 0.665, "dopants": {"Be": {"effective_coordination_number": 3.68, "oxygen_bond_angstrom": 1.64, "share_of_its_oxygens_on_Si": 0.55, "share_of_its_oxygens_on_Hf": 0.36}, "Y": {"effective_coordination_number": 5.63, "oxygen_bond_angstrom": 2.29, "share_of_its_oxygens_on_Si": 0.55, "share_of_its_oxygens_on_Hf": 0.45}}, "Si_O_Si_bridges": 42, "oxygens_on_one_Si": 12, "O_O_bonds": 0}, "structure_from_the_learned_potentials": {"cell_angstrom": [10.5, 10.5, 28.0], "elements": "Si O Si O O O O O O Si O O Si O O O Si O O O Si O O O Si O O O O O Si O Si Si Si Si Si Si O O O O O Si Si O O O Si O O Si O Si Si O O Si O Si O O O O Si O O O O O Si O O O O Hf O O O O Hf O O Hf O Hf Hf O O O O O Hf O Hf O Hf O Hf Hf Hf O Hf O Hf O Hf O Hf O O Hf O O Hf O Hf O O O O O O Hf Hf Hf Hf O O O O Hf O O O O O O O O O Hf O O O O Be O O Y O Be O Be O Y O O Y O Y Be", "tags": "110101100111101110000000111110101111000111001001001010011001101110010001122221121222121211112112111212122211222112112211121112211222222211112212111111111111111111", "positions_angstrom": [[6.364, 10.416, 11.392], [0.512, 9.038, 11.156], [9.562, 9.841, 6.366], [3.857, 5.017, 15.594], [8.583, 8.67, 5.758], [6.74, 3.429, 12.623], [1.16, 2.377, 12.474], [3.155, 3.699, 7.921], [9.185, 4.072, 5.661], [3.132, 5.815, 11.29], [3.853, 1.074, 8.725], [8.867, 7.361, 10.963], [6.487, 8.515, 9.315], [2.905, 9.26, 7.654], [5.065, 9.15, 8.914], [5.468, 1.017, 10.657], [3.656, 9.952, 8.875], [1.441, 1.63, 7.357], [7.373, 2.01, 5.841], [2.531, 6.176, 7.371], [7.741, 3.559, 6.292], [5.068, 5.57, 7.651], [2.299, 7.861, 5.43], [6.284, 1.317, 8.112], [9.798, 8.28, 11.973], [1.594, 2.887, 9.76], [8.004, 2.542, 10.493], [5.651, 3.314, 9.503], [4.327, 2.196, 15.031], [8.574, 0.166, 7.383], [4.282, 9.083, 13.328], [7.752, 3.458, 7.948], [2.098, 8.843, 11.347], [7.282, 3.64, 9.506], [5.245, 1.751, 9.249], [10.43, 6.682, 14.315], [7.122, 0.737, 6.856], [2.515, 6.272, 5.754], [0.587, 4.054, 7.377], [0.182, 7.206, 12.82], [2.723, 9.436, 12.771], [3.568, 5.559, 9.761], [2.121, 0.061, 5.453], [1.067, 1.28, 5.788], [7.503, 6.472, 10.968], [4.037, 5.784, 5.277], [10.129, 0.573, 5.454], [2.815, 9.719, 10.213], [3.575, 5.255, 8.205], [0.416, 9.106, 6.878], [4.636, 7.636, 13.864], [7.108, 8.424, 6.457], [6.998, 6.388, 12.508], [5.492, 5.781, 6.09], [1.964, 9.177, 6.328], [7.225, 9.621, 10.266], [2.594, 7.322, 11.328], [1.657, 3.068, 8.093], [7.347, 8.009, 8.017], [2.09, 3.096, 11.346], [7.674, 5.076, 10.151], [6.373, 9.893, 6.298], [4.375, 5.594, 12.308], [1.948, 4.734, 11.624], [7.781, 2.342, 12.116], [0.985, 2.749, 5.079], [1.237, 5.369, 5.205], [7.253, 0.779, 12.434], [6.233, 7.219, 5.824], [6.572, 4.59, 5.764], [0.334, 4.105, 5.776], [6.273, 7.207, 10.213], [0.505, 1.15, 19.088], [2.247, 8.065, 21.101], [0.484, 3.132, 22.916], [3.996, 6.951, 21.387], [5.741, 5.545, 20.902], [9.079, 2.301, 13.047], [7.224, 4.406, 18.122], [7.5, 0.325, 22.853], [5.748, 0.636, 18.794], [3.992, 3.136, 22.914], [0.49, 0.323, 22.858], [3.989, 1.7, 21.389], [3.551, 2.679, 11.946], [0.496, 6.948, 21.394], [9.024, 5.337, 18.739], [7.487, 3.134, 22.912], [5.899, 6.73, 16.947], [7.171, 9.469, 15.831], [9.436, 8.978, 17.84], [3.94, 1.354, 19.346], [9.238, 4.284, 22.489], [0.416, 1.061, 15.037], [5.692, 5.697, 18.696], [2.234, 0.288, 20.904], [9.062, 0.151, 18.815], [0.026, 7.882, 15.388], [7.892, 2.735, 17.036], [2.237, 4.283, 22.489], [2.291, 0.269, 18.692], [5.739, 2.816, 21.094], [0.444, 7.686, 17.33], [3.988, 5.575, 22.855], [0.485, 1.698, 21.387], [4.002, 8.384, 22.916], [7.528, 8.153, 17.313], [0.477, 6.408, 19.118], [5.74, 4.285, 22.483], [7.495, 8.384, 22.914], [5.746, 8.068, 21.092], [5.656, 0.509, 15.748], [9.445, 3.325, 15.78], [9.238, 5.544, 20.908], [2.411, 5.456, 18.724], [1.687, 9.032, 18.121], [9.248, 9.536, 22.485], [9.249, 8.066, 21.1], [1.832, 3.726, 17.876], [9.038, 6.596, 17.206], [7.201, 9.604, 18.719], [0.5, 8.381, 22.921], [7.435, 6.79, 19.26], [3.548, 3.138, 16.703], [0.47, 2.41, 16.869], [7.491, 1.7, 21.383], [5.748, 9.533, 22.484], [4.871, 10.113, 17.378], [5.733, 2.072, 17.292], [5.743, 0.291, 20.902], [7.486, 5.577, 22.861], [7.495, 6.951, 21.388], [3.992, 0.325, 22.857], [2.237, 2.812, 21.104], [9.244, 0.291, 20.897], [2.232, 5.54, 20.906], [1.828, 3.174, 15.356], [4.234, 4.372, 18.236], [3.971, 6.708, 19.296], [4.291, 10.25, 14.448], [0.49, 5.573, 22.866], [2.247, 9.534, 22.489], [7.583, 1.625, 19.187], [9.238, 2.818, 21.096], [6.126, 5.528, 14.498], [9.048, 9.275, 12.958], [7.551, 5.766, 13.84], [5.38, 9.415, 12.174], [9.074, 5.732, 14.205], [4.857, 3.723, 13.426], [9.662, 3.553, 18.21], [5.231, 5.944, 15.683], [2.42, 1.339, 17.025], [5.443, 6.481, 13.168], [2.046, 6.377, 16.965], [0.023, 3.689, 13.936], [7.267, 1.675, 15.338], [9.205, 1.148, 17.121], [8.911, 0.386, 14.404], [1.154, 5.631, 14.609], [2.36, 1.239, 14.08], [2.358, 5.62, 15.608]]}, "structure_after_r2SCAN": {"cell_angstrom": [10.5, 10.5, 28.0], "elements": "Si O Si O O O O O O Si O O Si O O O Si O O O Si O O O Si O O O O O Si O Si Si Si Si Si Si O O O O O Si Si O O O Si O O Si O Si Si O O Si O Si O O O O Si O O O O O Si O O O O Hf O O O O Hf O O Hf O Hf Hf O O O O O Hf O Hf O Hf O Hf Hf Hf O Hf O Hf O Hf O Hf O O Hf O O Hf O Hf O O O O O O Hf Hf Hf Hf O O O O Hf O O O O O O O O O Hf O O O O Be O O Y O Be O Be O Y O O Y O Y Be", "tags": "110101100111101110000000111110101111000111001001001010011001101110010001122221121222121211112112111212122211222112112211121112211222222211112212111111111111111111", "positions_angstrom": [[6.152, 10.406, 11.342], [0.392, 8.93, 10.991], [9.562, 9.841, 6.366], [3.712, 4.593, 15.446], [8.583, 8.67, 5.758], [6.882, 3.536, 12.83], [1.108, 2.259, 12.417], [3.155, 3.699, 7.921], [9.185, 4.072, 5.661], [3.047, 5.718, 11.258], [3.784, 1.076, 8.62], [8.668, 7.373, 10.808], [6.45, 8.526, 9.292], [2.905, 9.26, 7.654], [5.057, 9.2, 8.862], [5.288, 0.999, 10.571], [3.631, 9.962, 8.858], [1.441, 1.63, 7.357], [7.373, 2.01, 5.841], [2.531, 6.176, 7.371], [7.741, 3.559, 6.292], [5.068, 5.57, 7.651], [2.299, 7.861, 5.43], [6.284, 1.317, 8.112], [9.643, 8.224, 11.813], [1.554, 2.808, 9.726], [7.799, 2.53, 10.525], [5.55, 3.312, 9.429], [4.062, 1.908, 14.913], [8.574, 0.166, 7.383], [4.094, 8.891, 13.185], [7.752, 3.458, 7.948], [1.97, 8.74, 11.214], [7.178, 3.625, 9.46], [5.16, 1.75, 9.161], [10.22, 6.292, 14.004], [7.122, 0.737, 6.856], [2.515, 6.272, 5.754], [0.587, 4.054, 7.377], [-0.054, 7.077, 12.623], [2.52, 9.306, 12.683], [3.573, 5.537, 9.753], [2.121, 0.061, 5.453], [1.067, 1.28, 5.788], [7.344, 6.436, 10.881], [4.037, 5.784, 5.277], [10.129, 0.573, 5.454], [2.768, 9.674, 10.178], [3.575, 5.255, 8.205], [0.416, 9.106, 6.878], [4.522, 7.475, 13.71], [7.108, 8.424, 6.457], [6.854, 6.206, 12.396], [5.492, 5.781, 6.09], [1.964, 9.177, 6.328], [7.126, 9.643, 10.291], [2.501, 7.232, 11.276], [1.657, 3.068, 8.093], [7.347, 8.009, 8.017], [2.026, 3.018, 11.305], [7.57, 5.062, 10.059], [6.373, 9.893, 6.298], [4.257, 5.407, 12.282], [1.855, 4.646, 11.515], [7.657, 2.287, 12.137], [0.985, 2.749, 5.079], [1.237, 5.369, 5.205], [6.872, 0.836, 12.468], [6.233, 7.219, 5.824], [6.572, 4.59, 5.764], [0.334, 4.105, 5.776], [6.126, 7.216, 10.154], [0.214, 0.658, 18.916], [1.932, 7.566, 20.935], [0.169, 2.633, 22.75], [3.681, 6.452, 21.222], [5.426, 5.046, 20.736], [8.994, 1.965, 12.926], [6.924, 4.013, 17.962], [7.185, -0.174, 22.687], [5.46, 0.153, 18.633], [3.677, 2.637, 22.748], [0.175, -0.176, 22.693], [3.674, 1.202, 21.223], [3.487, 2.594, 11.896], [0.181, 6.45, 21.228], [8.73, 4.948, 18.586], [7.172, 2.636, 22.746], [5.629, 6.382, 16.808], [6.97, 9.168, 15.674], [9.189, 8.524, 17.657], [3.634, 0.855, 19.168], [8.923, 3.785, 22.323], [0.252, 1.038, 14.86], [5.399, 5.331, 18.532], [1.919, -0.211, 20.738], [8.794, -0.312, 18.623], [-0.278, 7.398, 15.199], [7.631, 2.344, 16.977], [1.922, 3.784, 22.323], [1.992, -0.197, 18.477], [5.424, 2.317, 20.928], [0.187, 7.19, 17.104], [3.673, 5.076, 22.689], [0.17, 1.199, 21.221], [3.687, 7.885, 22.75], [7.278, 7.754, 17.091], [0.167, 5.994, 18.986], [5.426, 3.786, 22.317], [7.18, 7.885, 22.748], [5.431, 7.569, 20.926], [5.449, 0.155, 15.609], [9.164, 3.013, 15.77], [8.924, 5.045, 20.742], [2.096, 4.982, 18.594], [1.464, 8.566, 17.82], [8.934, 9.038, 22.319], [8.934, 7.567, 20.934], [1.623, 3.131, 18.058], [8.746, 6.156, 17.022], [6.939, 9.142, 18.538], [0.185, 7.882, 22.755], [7.158, 6.353, 19.112], [3.338, 2.69, 16.682], [0.211, 2.092, 16.857], [7.176, 1.201, 21.217], [5.433, 9.034, 22.318], [4.639, 9.67, 17.177], [5.432, 1.64, 17.182], [5.428, -0.207, 20.736], [7.172, 5.078, 22.695], [7.18, 6.452, 21.222], [3.677, -0.174, 22.691], [1.922, 2.313, 20.938], [8.929, -0.208, 20.732], [1.917, 5.041, 20.74], [1.606, 3.197, 15.528], [3.989, 3.973, 18.111], [3.654, 6.274, 19.137], [4.054, 10.0, 14.355], [0.175, 5.074, 22.7], [1.932, 9.035, 22.323], [7.296, 1.153, 19.006], [8.923, 2.32, 20.93], [5.942, 5.288, 14.363], [8.928, 9.25, 12.797], [7.344, 5.045, 13.448], [5.163, 9.362, 12.056], [8.95, 5.226, 13.826], [4.715, 3.558, 13.461], [9.365, 3.118, 18.185], [4.997, 5.594, 15.537], [2.136, 0.909, 16.822], [5.357, 6.294, 13.106], [1.589, 5.647, 16.774], [-0.184, 3.344, 13.94], [7.01, 1.414, 15.233], [8.974, 0.715, 16.937], [8.74, 0.194, 14.364], [0.997, 5.302, 14.222], [2.212, 0.963, 13.922], [2.003, 4.793, 15.399]]}, "run_times": ["melt and quench of 2 cells with the learned potential PET-MAD, 64 runs (162 atoms): 2,547 to 5,842 s each on 4 vCPUs (AMD EPYC, Intel Xeon).", "r²SCAN relaxation, 128 runs (162 atoms): 96 to 943 s each on 16 vCPUs (AMD EPYC, Intel Xeon).", "HSE06 single point, 4 runs (162 atoms): 410 to 901 s each on 16 vCPUs (AMD EPYC, Intel Xeon)."]}